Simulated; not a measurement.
{"material": "amorphous Hf₈₁Zr₁₉ oxynitride with 48% N", "family": "amorphous high-κ oxides", "design": {"base": "Hf", "second": "Zr", "second_percent": 19, "third": null, "third_percent": 0, "fourth": null, "fourth_percent": 0, "nitrogen": 48}, "nominal_atomic_percent": {"Hf": 31.0, "N": 29.63, "O": 32.1, "Zr": 7.27}, "method": "One cell of this glass, which learned potentials quenched from the melt and DFT then relaxed. One cell's values scatter about the glass's. Springs kept the hot anions from pairing. So fast a quench leaves more disorder than a real glass has, and the composition may really crystallise or unmix. VASP then calculated the cells in r²SCAN+rVV10 at one k-point, without spin. A cell counts as relaxed if no force is over 0.15 eV/Å. A learned potential proposes how the ions follow a strain or a field, and directions in which it slides are pinned. That can leave one cell's modulus a fifth too high. The moduli are Voigt's averages, an upper bound. Neighbours are counted within 1.32 times the cation's usual distance to its three nearest anions, and their means are over the cations. The mean bond length averages each kind of bond's median. The formation energy is from the elements' crystals and molecules, whose runs had their own cutoff and k-meshes, with no correction. The electrons' responses are plain r²SCAN's. The spectrum is of independent electrons on a finer mesh, with the empty bands raised by HSE06's shift. Tauc's line is fitted where α is 30,000 to 200,000 per cm, and no gap is given where it ends well below the cells' lowest transitions. The index is at 633 nm, from ε∞ in a finite field, with that spectrum's dispersion.", "check_against_measurements": {"summary": "Against measurements on dense films and bulk glasses of oxides and oxynitrides, this method's mean error, and its root-mean-square error in a change, were: density 1% low and 5% (45 cases); Young's modulus 18% low and 21% (29 cases); index 1% high and 3% (34 cases); dielectric constant κ 3% low and 37% (76 cases); Tauc gap 13% low and 23% (31 cases, and 1 with no value). Over amorphous materials of all sorts, they were 1% high and 2% for 50 bond lengths, and 1% high and 13% for 53 coordination numbers. No formation energy or thermal conductivity was compared.", "properties": {"density": {"bar": "met", "least_change_taken_as_resolved": "12%"}, "Young's modulus": {"bar": "missed, with an error in a change of 21% (23% among films), against a bar of 11% and 64% for predicting no change", "least_change_taken_as_resolved": "26%"}, "refractive index": {"bar": "missed, with an error in a change of 4.1% among films, against a bar of 3.5% and 19% for predicting no change", "least_change_taken_as_resolved": "7%"}, "dielectric constant κ": {"bar": "missed, with an error in a change of 37% (45% among films), against a bar of 15% and 90% for predicting no change", "least_change_taken_as_resolved": "57%"}, "Tauc gap": {"bar": "missed, with an error in a change of 23%, against a bar of 9% and 39% for predicting no change", "least_change_taken_as_resolved": "26%"}, "mean bond length": {"bar": "missed, with an error in a change of 2.7% among films, against a bar of 2% and 22% for predicting no change", "least_change_taken_as_resolved": "4%"}, "mean coordination number": {"bar": "missed, with an error in a change of 13% (15% among films), against a bar of 10% and 69% for predicting no change", "least_change_taken_as_resolved": "17%"}}}, "atoms_in_the_cell": {"Hf": 31, "N": 30, "O": 33, "Zr": 8}, "density_g_per_cm3": 8.926, "youngs_modulus_gpa": 161.211, "mean_coordination": 5.846, "mean_bond_length_angstrom": 2.131, "formation_energy_ev_per_atom": -2.736, "bulk_modulus_gpa": 141.46, "shear_modulus_gpa": 61.528, "failures": [], "structure_from_the_learned_potential": {"cubic_cell_side_angstrom": 11.003, "positions_angstrom": {"Hf": [[7.688, 3.812, 0.047], [10.201, 8.995, 10.856], [6.474, 9.08, 4.459], [9.511, 9.249, 2.864], [2.784, 0.686, 5.725], [1.703, 3.84, 5.41], [4.185, 3.655, 3.455], [3.797, 3.293, 0.204], [6.27, 3.311, 8.332], [2.711, 8.484, 7.185], [7.924, 6.593, 1.987], [8.898, 0.975, 1.172], [3.584, 5.68, 8.352], [0.435, 9.379, 5.278], [9.168, 6.388, 5.244], [5.966, 1.215, 2.451], [3.11, 9.85, 2.602], [7.308, 3.885, 4.464], [6.216, 0.409, 6.844], [5.417, 8.27, 8.746], [4.184, 6.595, 3.191], [7.279, 10.899, 9.689], [1.551, 2.956, 8.704], [8.925, 0.995, 5.414], [10.112, 3.74, 2.814], [5.308, 5.886, 0.278], [5.978, 6.316, 6.295], [1.227, 6.671, 4.013], [8.485, 6.257, 9.095], [9.32, 2.452, 8.392], [4.182, 0.089, 10.11]], "N": [[2.808, 5.141, 4.24], [2.82, 1.617, 10.209], [5.118, 4.62, 7.391], [4.196, 6.944, 10.014], [4.332, 7.288, 7.19], [7.586, 8.489, 2.844], [0.782, 10.004, 9.876], [7.586, 7.693, 5.549], [9.593, 7.514, 1.294], [3.64, 9.591, 8.832], [6.641, 9.834, 8.017], [10.586, 2.056, 1.607], [5.144, 10.233, 2.946], [10.144, 10.78, 4.209], [9.546, 6.734, 7.241], [5.575, 3.806, 10.407], [8.091, 4.11, 9.006], [6.907, 7.015, 8.069], [10.534, 10.434, 1.43], [7.494, 10.52, 5.539], [0.082, 1.691, 9.444], [7.514, 2.085, 6.985], [1.854, 7.239, 8.522], [10.396, 7.874, 4.107], [8.526, 5.205, 3.423], [2.633, 7.842, 2.881], [1.557, 7.706, 5.725], [7.365, 5.911, 0.098], [4.076, 4.904, 1.657], [1.956, 10.575, 4.244]], "O": [[2.032, 2.149, 6.949], [7.71, 0.08, 2.554], [2.09, 0.525, 1.836], [0.45, 5.268, 2.481], [4.278, 2.238, 1.917], [2.092, 4.726, 7.255], [0.117, 5.262, 5.345], [1.624, 10.372, 6.89], [7.462, 2.549, 1.715], [4.508, 10.87, 5.987], [8.836, 2.558, 4.148], [0.504, 2.759, 4.084], [10.819, 3.867, 7.999], [8.26, 1.794, 10.328], [3.081, 2.407, 4.634], [8.995, 8.316, 9.37], [0.921, 7.724, 0.277], [5.635, 7.286, 1.773], [10.154, 9.528, 6.827], [6.038, 9.206, 10.44], [9.474, 4.479, 0.923], [5.599, 5.039, 4.123], [8.288, 10.109, 0.273], [9.011, 0.044, 8.663], [10.271, 1.43, 6.793], [3.473, 9.754, 0.544], [5.837, 2.421, 4.077], [5.63, 1.189, 8.85], [10.522, 5.896, 9.673], [5.088, 7.611, 4.681], [7.687, 4.987, 6.009], [2.589, 4.345, 9.848], [5.886, 0.453, 0.443]], "Zr": [[0.353, 5.979, 7.696], [2.535, 8.333, 10.231], [0.55, 0.88, 3.138], [11.001, 10.895, 8.173], [0.969, 0.71, 0.088], [8.295, 8.701, 7.256], [6.388, 9.452, 1.391], [10.879, 6.039, 0.667]]}}, "structure_relaxed_by_dft": {"cubic_cell_side_angstrom": 11.029, "positions_angstrom": {"Hf": [[7.696, 3.802, 0.063], [10.157, 9.131, 10.771], [6.478, 9.086, 4.47], [9.458, 9.317, 2.788], [2.777, 0.679, 5.745], [1.696, 3.852, 5.424], [4.207, 3.645, 3.502], [3.823, 3.278, 0.251], [6.272, 3.271, 8.387], [2.734, 8.497, 7.183], [7.981, 6.601, 1.938], [8.899, 1.009, 1.183], [3.615, 5.69, 8.361], [0.399, 9.403, 5.256], [9.182, 6.438, 5.217], [6.006, 1.2, 2.495], [3.106, 9.871, 2.625], [7.336, 3.918, 4.468], [6.228, 0.394, 6.872], [5.462, 8.293, 8.735], [4.187, 6.59, 3.206], [7.338, 10.9, 9.757], [1.591, 3.003, 8.718], [8.942, 0.958, 5.384], [10.158, 3.8, 2.831], [5.295, 5.89, 0.27], [6.003, 6.314, 6.291], [1.212, 6.69, 4.01], [8.496, 6.198, 9.081], [9.409, 2.584, 8.378], [4.218, 0.078, 10.142]], "N": [[2.806, 5.15, 4.255], [2.837, 1.629, 10.236], [5.142, 4.609, 7.423], [4.24, 6.974, 10.007], [4.368, 7.298, 7.186], [7.547, 8.49, 2.809], [0.874, 10.092, 9.909], [7.62, 7.738, 5.575], [9.591, 7.605, 1.24], [3.644, 9.62, 8.842], [6.754, 9.861, 8.041], [10.576, 2.136, 1.61], [5.148, 10.248, 2.973], [10.175, 10.811, 4.172], [9.578, 6.758, 7.229], [5.598, 3.773, 10.461], [8.085, 4.084, 9.048], [6.921, 7.01, 8.068], [10.524, 10.538, 1.365], [7.444, 10.604, 5.484], [0.079, 1.755, 9.428], [7.546, 2.029, 7.097], [1.902, 7.259, 8.549], [10.402, 7.916, 4.051], [8.545, 5.241, 3.433], [2.627, 7.856, 2.911], [1.454, 7.683, 5.807], [7.346, 5.906, 0.082], [4.097, 4.89, 1.691], [1.942, 10.608, 4.253]], "O": [[1.992, 2.117, 6.988], [7.779, 0.121, 2.639], [2.083, 0.484, 1.811], [0.455, 5.332, 2.446], [4.294, 2.222, 1.971], [2.119, 4.724, 7.278], [0.114, 5.26, 5.305], [1.614, 10.366, 6.875], [7.478, 2.566, 1.725], [4.487, 10.865, 6.037], [8.875, 2.604, 4.205], [0.529, 2.768, 4.068], [10.87, 3.911, 7.926], [8.3, 1.757, 10.328], [3.101, 2.425, 4.695], [8.947, 8.178, 9.442], [0.86, 7.823, 0.18], [5.575, 7.303, 1.737], [10.129, 9.65, 6.783], [5.998, 9.333, 10.399], [9.429, 4.607, 0.97], [5.604, 5.055, 4.167], [8.216, 10.071, 0.401], [9.258, 10.64, 9.084], [10.201, 1.376, 6.871], [3.591, 9.722, 0.583], [5.874, 2.44, 4.1], [5.643, 1.139, 8.906], [10.564, 5.882, 9.649], [5.112, 7.602, 4.693], [7.732, 4.999, 6.026], [2.675, 4.355, 9.876], [5.915, 0.459, 0.505]], "Zr": [[0.393, 6.06, 7.65], [2.554, 8.371, 10.261], [0.548, 0.895, 3.104], [0.043, 10.947, 8.188], [0.976, 0.758, 0.052], [8.377, 8.683, 7.336], [6.279, 9.43, 1.373], [10.894, 6.124, 0.623]]}}, "run_times": ["melt and quench on the learned potential PET-MAD-S 1.6 (with VASP's single points, to correct its pressure), 6 runs (99 to 102 atoms): 3,273 to 5,689 s each on 4 vCPUs (Intel Xeon).", "r²SCAN+rVV10 relaxation in VASP, 6 runs (99 to 102 atoms): 410 to 869 s each on 16 vCPUs (AMD EPYC, Intel Xeon).", "r²SCAN response to a field in VASP, 4 runs (99 to 102 atoms): 1,796 to 2,639 s each on 16 vCPUs (AMD EPYC).", "r²SCAN+rVV10 force constants in VASP, 4 runs (99 to 102 atoms): 928 to 1,230 s each on 16 vCPUs (AMD EPYC).", "r²SCAN+rVV10 elastic constants in VASP, 6 runs (99 to 102 atoms): 1,084 to 1,885 s each on 16 vCPUs (AMD EPYC).", "HSE06 levels in VASP, 4 runs (99 to 102 atoms): 224 to 376 s each on 16 vCPUs (AMD EPYC, Intel Xeon).", "r²SCAN optical spectrum in VASP, 4 runs (99 to 102 atoms): 670 to 1,229 s each on 16 vCPUs (AMD EPYC)."]}